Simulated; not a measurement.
{"formula": "TmTiGe", "space_group": "P4/nmm", "property": "Bader charges", "method": {"name": "r²SCAN, with Bader's analysis of the density", "program": "our DFT code", "known_error": "In our tests on ten compounds of lanthanides with 4f in the core, our DFT code's charge on the lanthanide was 0.03 to 0.08 e higher than VASP's, and no other element's differed by more."}, "notes": ["A Bader charge is not an oxidation state: in a salt it's usually smaller, and in an alloy it also counts how the atoms share the space.", "Our own script averages the atoms' charges, and gives any maximum of the density on a bond between two like atoms of a non-metal or metalloid to those atoms.", "Electrons between the atoms, as in an electride, count as an atom's unless the density has a maximum there.", "The remaining notes are on the crystal's structure and ground state.", "Tm is calculated as trivalent, with its 4f electrons held in the core, so their moment and levels are left out. Its PAW file is pslibrary's, regenerated with an added f projector that was set by agreement with VASP.", "r²SCAN can give a metal moments that are too large, or that the real one lacks, and can choose the wrong order."], "caution": "The crystal's structure or ground state is in some doubt; see the notes after the results.", "structure": {"origin_choice": 2, "cell": {"a": 4.004, "c": 7.586}, "sites": [["Tm", "2c", 0.25, 0.25, 0.3469], ["Ti", "2a", 0.75, 0.25, 0], ["Ge", "2c", 0.25, 0.25, 0.7515]], "relaxed_in": "r²SCAN", "starting_structure": "a calculated one from the Materials Project"}, "values": {"mean_charges_e": {"Tm": 1.44, "Ti": 0.74, "Ge": -2.18}, "mean_basin_volumes_Å3": {"Tm": 17.2, "Ti": 14.3, "Ge": 29.3}}, "ground_state": {"method": "r²SCAN", "program": "our DFT code", "energy_above_hull_meV_per_atom": 0, "magnetic_order_without_4f_moments": "ferromagnetic"}, "notes_on_the_results": {"notes": ["The remaining notes are on the crystal's structure and ground state.", "Learned potentials relaxed some other structures of this formula and put them higher, and DFT didn't calculate them, so one may still be lower."]}, "run_times": {"this_property": ["Our DFT code, r²SCAN single point with Bader charges (6 atoms, 1,024 k-points, spin-polarised): 46 s on 4 vCPUs (AMD EPYC)."]}}